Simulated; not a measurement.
{"material": "Ta on CdS(0001)", "family": "semiconductors under one contact", "design": {"semiconductor": "CdS", "face": "(0001)", "contact": "Ta"}, "name": "Ta on CdS(0001)", "semiconductor": "CdS", "semiconductor_face": "(0001)", "contact": "Ta", "contact_structure": "bcc", "contact_space_group": "Im-3m", "spin": "none, so any magnetic order is left out", "terminating_element": null, "segregated_element": null, "method": "Periodic cells of alternating semiconductor and contact, each with two interfaces and its own orientation of the contact, which takes the strain. The learned potential PET-MAD chose each cell's endings and arrangement. Our DFT code then relaxed all but the semiconductor's middle in r²SCAN (PAW, 480 eV). A barrier joins r²SCAN's Fermi level to the bulk's HSE06 band edges through the electrostatic potential in that middle, with spin–orbit coupling in the valence edge. It is the named face's, and the interface energy is the mean of that face's and the opposite one's. The interface energy is against the bulk semiconductor and the strained contact, whose strain energy is the learned potential's, at the chemical potentials given, which are in the middle of any range that is left free, and against the pure element for any added atoms. That with no reservoir has each cell at the potentials that favour it least, of those that the two crystals allow. A relaxation has settled once its forces are under 0.12 eV/Å and the next step promises under 0.03 eV, or once they are under 0.35 eV/Å and two steps have gained under 0.03 eV.", "check_against_measurements": {"summary": "The calculated electron barriers were compared with 84 published values, for cleanly laid metals and a few silicides on 16 semiconductors, and their difference between two semiconductors under one contact was 0.42 eV off (root mean square), or 0.38 eV without two partly finished cases. Diamond, SiC, GaN and ZnO were then set aside, as their barriers had been 0.6 to 1.2 eV off in separate checks of changing the contact, and on the other eleven it was 0.30 eV off, against 0.58 eV for predicting none, with barriers that were 0.16 eV too low on average, and nearly 0.4 eV on ZnS, ZnTe and CdTe. The difference between two contacts on one III–V crystal was worse than predicting none, and so was that between two nitrides or other such compounds on Si or Ge. On Ge, counting a later comparison, six of the seven contacts that were calculated under 0.35 eV measure 0.49 to 0.60. The ordered alloys, InAs, GaSb, AlSb, AlP, BP, BAs, BeTe, CdSe, the polar faces of CdS, compound contacts on any of these but Si and Ge, hole barriers, interface energies and the effect of changing the face are unchecked.", "properties": {"electron barrier": {"bar": "missed, with an error in a change of 0.42 eV, against a bar of 0.40 and 1.50 for predicting no change, once two partly finished cases are counted", "least_change_taken_as_resolved": "0.45 eV"}}, "failed": {"a barrier's change between two contacts on one III–V crystal": "an error in a change of 0.22 eV, against a bar of 0.40 and 0.17 for predicting no change", "a barrier's change between two nitrides or other such compounds on Si or Ge": "an error in a change of 0.36 eV, against a bar of 0.40 and 0.26 for predicting no change"}}, "notes": ["on this polar face the barrier is rough, as the potential's slope in the semiconductor's middle is followed in a straight line to the face", "every interface is clean and at 0 K; the search lets the outer 3 to 4 Å of each crystal mix, which for a reactive metal can take up most or all of the contact, as that may be only 11 Å thick", "the search is short and can miss the lowest arrangement, and the barriers have no image lowering or band bending", "the k-mesh is shifted to leave out the zone's centre, so states at a band's very edge aren't sampled; a negative barrier means that the Fermi level lies in the band, and its size is rough", "VASP supplied the band edges' small steps from the k-mesh to the true extrema, and the spin–orbit shift", "the search could add or remove outer atoms, so the element that meets the contact needn't be the one that usually ends this face"], "caution": "Some of these results are doubtful; see the notes after them.", "electron_barrier_eV": 0.02, "hole_barrier_eV": 2.14, "hse06_band_gap_eV": 2.16, "interface_energy_J_per_m2": -0.32, "interface_energy_with_no_reservoir_J_per_m2": 0.33, "values_are": "means over the cells", "cells_without_a_result": 0, "barrier_standard_error_eV": 0.08, "barrier_standard_error_is": "from the 0.14 eV by which such a contact's cells usually scatter", "chemical_potentials_against_the_elements_eV": {"Cd": -0.81, "S": -0.81, "Ta": 0.0}, "cells": [{"contact_face": "(110)", "contact_strains_percent": [6.5, -0.1], "area_angstrom2": 90.4, "formula": "Cd41S51Ta66", "electron_barrier_eV": 0.14, "hole_barrier_eV": 2.02, "interface_energy_J_per_m2": -0.5, "rough_electron_barrier_at_the_opposite_face_eV": 0.06, "k_mesh": [4, 4, 1], "largest_force_eV_per_angstrom": 0.066, "relaxation_settled": true, "thickest_mixed_layer_angstrom": 0.0, "contact_atoms": 66, "contact_atoms_over_3.6_angstrom_from_the_semiconductors": 44, "structure_from_the_learned_potential": {"lattice_angstrom": [[-8.341, 0.0, 0.0], [2.085, -10.835, 0.0], [2.405, -3.131, 38.321]], "species": ["Ta", "Ta", "Ta", "Ta", "Ta", "Ta", "Ta", "Ta", "Ta", "Ta", "Ta", "Ta", "Ta", "Ta", "Ta", "Ta", "Ta", "Ta", "Ta", "Ta", "Ta", "Ta", "S", "S", "S", "S", "S", "S", "S", "Cd", "Cd", "Cd", "Cd", "Cd", "S", "S", "S", "S", "S", "S", "Cd", "Cd", "Cd", "Cd", "Cd", "Cd", "S", "S", "S", "S", "S", "S", "Cd", "Cd", "Cd", "Cd", "Cd", "Cd", "S", "S", "S", "S", "S", "S", "Cd", "Cd", "Cd", "Cd", "Cd", "Cd", "S", "S", "S", "S", "S", "S", "Cd", "Cd", "Cd", "Cd", "Cd", "Cd", "S", "S", "S", "S", "S", "S", "Cd", "Cd", "Cd", "Cd", "Cd", "Cd", "S", "S", "S", "S", "S", "S", "Cd", "Cd", "Cd", "Cd", "Cd", "Cd", "S", "S", "S", "S", "S", "S", "S", "S", "Ta", "Ta", "Ta", "Ta", "Ta", "Ta", "Ta", "Ta", "Ta", "Ta", "Ta", "Ta", "Ta", "Ta", "Ta", "Ta", "Ta", "Ta", "Ta", "Ta", "Ta", "Ta", "Ta", "Ta", "Ta", "Ta", "Ta", "Ta", "Ta", "Ta", "Ta", "Ta", "Ta", "Ta", "Ta", "Ta", "Ta", "Ta", "Ta", "Ta", "Ta", "Ta", "Ta", "Ta"], "cartesian_positions_angstrom": [[-0.318, -8.367, -16.184], [-5.463, -1.465, -16.178], [-2.806, -3.427, -16.184], [-5.799, -7.394, -16.183], [-2.984, -6.387, -16.162], [-3.162, -9.33, -16.171], [-6.003, -10.353, -16.16], [-2.604, -0.477, -16.167], [-0.144, -5.403, -16.163], [-5.638, -4.411, -16.156], [0.048, -2.459, -16.152], [-4.106, -2.321, -13.964], [-1.575, -7.32, -13.954], [1.218, -6.479, -13.926], [-1.537, -4.463, -13.907], [1.048, -9.41, -13.893], [-1.854, -10.289, -13.89], [-4.3, -5.293, -13.868], [-6.757, -0.464, -13.859], [-1.303, -1.537, -13.862], [-7.001, -3.497, -13.854], [-4.416, -8.277, -13.827], [-5.522, -9.716, -12.237], [0.087, -5.127, -12.223], [-5.069, -3.635, -12.193], [-5.422, -6.73, -12.191], [-0.152, -10.788, -12.173], [-7.857, -1.885, -12.168], [-2.564, -8.616, -12.136], [-2.287, -2.989, -11.477], [0.334, -7.968, -11.432], [-4.978, -0.484, -11.372], [-2.982, -6.053, -11.275], [-7.047, -3.672, -10.528], [-3.938, -7.082, -9.026], [-2.057, -3.515, -9.018], [0.073, -7.345, -9.003], [2.024, -10.744, -9.021], [-4.291, -0.107, -8.966], [-6.321, -3.609, -8.289], [-6.072, -8.422, -8.087], [-2.056, -8.514, -8.075], [-2.046, -1.061, -8.044], [-4.07, -4.79, -8.007], [-0.163, -5.007, -8.001], [-6.468, -1.018, -7.977], [-6.256, -8.427, -5.5], [0.0, -4.816, -5.5], [-2.085, -8.427, -5.5], [-4.17, -4.816, -5.5], [-6.256, -1.204, -5.5], [-2.085, -1.204, -5.5], [-4.17, -7.223, -4.666], [-6.256, -3.612, -4.666], [0.0, -7.223, -4.666], [-2.085, -3.612, -4.666], [-2.085, -10.835, -4.666], [0.0, 0.0, -4.666], [-4.17, -7.223, -2.112], [-6.256, -3.612, -2.112], [0.0, -7.223, -2.112], [-2.085, -3.612, -2.112], [-2.085, -10.835, -2.112], [0.0, 0.0, -2.112], [-6.256, -8.427, -1.277], [0.0, -4.816, -1.277], [-2.085, -8.427, -1.277], [-4.17, -4.816, -1.277], [-6.256, -1.204, -1.277], [-2.085, -1.204, -1.277], [-6.256, -8.427, 1.277], [0.0, -4.816, 1.277], [-2.085, -8.427, 1.277], [-4.17, -4.816, 1.277], [-6.256, -1.204, 1.277], [-2.085, -1.204, 1.277], [-4.17, -7.223, 2.112], [-6.256, -3.612, 2.112], [0.0, -7.223, 2.112], [-2.085, -3.612, 2.112], [-2.085, -10.835, 2.112], [0.0, 0.0, 2.112], [-4.17, -7.223, 4.666], [-6.256, -3.612, 4.666], [0.0, -7.223, 4.666], [-2.085, -3.612, 4.666], [-2.085, -10.835, 4.666], [0.0, 0.0, 4.666], [-6.256, -8.427, 5.5], [0.0, -4.816, 5.5], [-2.085, -8.427, 5.5], [-4.17, -4.816, 5.5], [-6.256, -1.204, 5.5], [-2.085, -1.204, 5.5], [-6.267, -8.461, 8.023], [-2.02, -1.189, 8.04], [-0.057, -4.837, 8.068], [-4.124, -4.781, 8.067], [-6.215, -1.273, 8.086], [-2.139, -8.404, 8.097], [-4.138, -0.012, 8.748], [-4.238, -7.188, 8.803], [-0.007, -7.24, 8.828], [-6.258, -3.691, 8.833], [-8.274, -0.026, 8.9], [-2.072, -3.556, 9.037], [-1.0, -1.984, 11.228], [-5.122, -10.17, 11.246], [0.498, -8.041, 11.283], [-1.663, -10.707, 11.292], [-6.871, -4.1, 11.334], [-3.971, -3.102, 11.318], [-4.74, -6.874, 11.36], [-1.672, -5.494, 11.363], [-5.988, -8.497, 12.882], [-2.825, -1.584, 12.876], [-0.303, -3.624, 12.935], [-3.394, -10.457, 12.97], [-5.72, -2.618, 12.986], [-3.098, -7.45, 13.047], [0.014, -0.644, 13.022], [-5.904, -5.542, 13.05], [-0.315, -6.562, 13.049], [-0.502, -9.448, 13.038], [-3.119, -4.576, 13.065], [-4.166, -0.637, 15.245], [-1.554, -2.602, 15.252], [-4.503, -6.564, 15.266], [-4.726, -9.51, 15.26], [-7.033, -1.627, 15.264], [1.006, -7.562, 15.286], [-7.248, -4.567, 15.288], [0.775, -10.502, 15.261], [-4.424, -3.578, 15.284], [-1.86, -8.533, 15.293], [-1.701, -5.571, 15.324], [-5.883, -5.58, 17.569], [-3.055, -4.584, 17.575], [-0.218, -3.604, 17.563], [-6.043, -8.538, 17.573], [-3.209, -7.548, 17.572], [-0.368, -6.568, 17.579], [-0.008, -0.652, 17.556], [-3.408, -10.504, 17.562], [-0.554, -9.524, 17.562], [-5.717, -2.619, 17.563], [-2.862, -1.637, 17.559], [-4.556, -6.573, 19.875], [-1.718, -5.576, 19.86], [-7.215, -4.604, 19.866], [-4.741, -9.529, 19.865], [-1.898, -8.536, 19.875], [0.945, -7.553, 19.865], [-7.02, -1.651, 19.874], [-4.171, -0.656, 19.861], [0.755, -10.504, 19.858], [-4.375, -3.614, 19.875], [-1.53, -2.621, 19.86]]}, "structure_relaxed_in_r2scan": {"lattice_angstrom": [[-8.341, 0.0, 0.0], [2.085, -10.835, 0.0], [2.394, -3.106, 38.28]], "species": ["Ta", "Ta", "Ta", "Ta", "Ta", "Ta", "Ta", "Ta", "Ta", "Ta", "Ta", "Ta", "Ta", "Ta", "Ta", "Ta", "Ta", "Ta", "Ta", "Ta", "Ta", "Ta", "S", "S", "S", "S", "S", "S", "S", "Cd", "Cd", "Cd", "Cd", "Cd", "S", "S", "S", "S", "S", "S", "Cd", "Cd", "Cd", "Cd", "Cd", "Cd", "S", "S", "S", "S", "S", "S", "Cd", "Cd", "Cd", "Cd", "Cd", "Cd", "S", "S", "S", "S", "S", "S", "Cd", "Cd", "Cd", "Cd", "Cd", "Cd", "S", "S", "S", "S", "S", "S", "Cd", "Cd", "Cd", "Cd", "Cd", "Cd", "S", "S", "S", "S", "S", "S", "Cd", "Cd", "Cd", "Cd", "Cd", "Cd", "S", "S", "S", "S", "S", "S", "Cd", "Cd", "Cd", "Cd", "Cd", "Cd", "S", "S", "S", "S", "S", "S", "S", "S", "Ta", "Ta", "Ta", "Ta", "Ta", "Ta", "Ta", "Ta", "Ta", "Ta", "Ta", "Ta", "Ta", "Ta", "Ta", "Ta", "Ta", "Ta", "Ta", "Ta", "Ta", "Ta", "Ta", "Ta", "Ta", "Ta", "Ta", "Ta", "Ta", "Ta", "Ta", "Ta", "Ta", "Ta", "Ta", "Ta", "Ta", "Ta", "Ta", "Ta", "Ta", "Ta", "Ta", "Ta"], "cartesian_positions_angstrom": [[-0.327, -8.391, -16.215], [-5.475, -1.488, -16.212], [-2.826, -3.45, -16.214], [-5.809, -7.404, -16.231], [-2.995, -6.407, -16.171], [-3.17, -9.359, -16.221], [-6.01, -10.373, -16.206], [-2.614, -0.501, -16.204], [-0.154, -5.426, -16.21], [-5.664, -4.439, -16.195], [0.035, -2.479, -16.188], [-4.095, -2.283, -13.956], [-1.524, -7.296, -13.95], [1.27, -6.473, -13.973], [-1.541, -4.421, -13.974], [1.06, -9.374, -13.944], [-1.849, -10.252, -13.937], [-4.28, -5.26, -13.905], [-6.737, -0.453, -13.899], [-1.284, -1.52, -13.916], [-6.97, -3.472, -13.91], [-4.392, -8.27, -13.893], [-5.501, -9.679, -12.277], [0.062, -5.137, -12.3], [-5.051, -3.623, -12.205], [-5.373, -6.714, -12.238], [-0.15, -10.775, -12.23], [-7.857, -1.86, -12.216], [-2.566, -8.588, -12.162], [-2.309, -2.987, -11.503], [0.356, -7.985, -11.442], [-5.004, -0.46, -11.384], [-2.925, -6.015, -11.305], [-7.057, -3.71, -10.616], [-3.977, -7.106, -9.018], [-2.071, -3.526, -9.008], [0.062, -7.331, -8.992], [2.027, -10.754, -9.009], [-4.286, -0.1, -8.952], [-6.332, -3.61, -8.355], [-6.08, -8.421, -8.102], [-2.069, -8.504, -8.094], [-2.053, -1.074, -8.06], [-4.092, -4.809, -8.025], [-0.166, -4.984, -8.009], [-6.451, -1.035, -7.992], [-6.256, -8.427, -5.5], [0.0, -4.816, -5.5], [-2.085, -8.427, -5.5], [-4.17, -4.816, -5.5], [-6.256, -1.204, -5.5], [-2.085, -1.204, -5.5], [-4.17, -7.223, -4.666], [-6.256, -3.612, -4.666], [0.0, -7.223, -4.666], [-2.085, -3.612, -4.666], [-2.085, -10.835, -4.666], [0.0, 0.0, -4.666], [-4.17, -7.223, -2.112], [-6.256, -3.612, -2.112], [0.0, -7.223, -2.112], [-2.085, -3.612, -2.112], [-2.085, -10.835, -2.112], [0.0, 0.0, -2.112], [-6.256, -8.427, -1.277], [0.0, -4.816, -1.277], [-2.085, -8.427, -1.277], [-4.17, -4.816, -1.277], [-6.256, -1.204, -1.277], [-2.085, -1.204, -1.277], [-6.256, -8.427, 1.277], [0.0, -4.816, 1.277], [-2.085, -8.427, 1.277], [-4.17, -4.816, 1.277], [-6.256, -1.204, 1.277], [-2.085, -1.204, 1.277], [-4.17, -7.223, 2.112], [-6.256, -3.612, 2.112], [0.0, -7.223, 2.112], [-2.085, -3.612, 2.112], [-2.085, -10.835, 2.112], [0.0, 0.0, 2.112], [-4.17, -7.223, 4.666], [-6.256, -3.612, 4.666], [0.0, -7.223, 4.666], [-2.085, -3.612, 4.666], [-2.085, -10.835, 4.666], [0.0, 0.0, 4.666], [-6.256, -8.427, 5.5], [0.0, -4.816, 5.5], [-2.085, -8.427, 5.5], [-4.17, -4.816, 5.5], [-6.256, -1.204, 5.5], [-2.085, -1.204, 5.5], [-6.23, -8.47, 8.032], [-2.011, -1.221, 8.027], [-0.01, -4.834, 8.037], [-4.102, -4.799, 8.052], [-6.209, -1.26, 8.071], [-2.126, -8.407, 8.084], [-4.116, -0.025, 8.758], [-4.217, -7.19, 8.88], [0.012, -7.24, 8.805], [-6.221, -3.682, 8.839], [-8.28, -0.048, 8.949], [-2.045, -3.593, 9.07], [-0.936, -1.862, 11.261], [-5.044, -10.068, 11.253], [0.521, -7.96, 11.293], [-1.613, -10.678, 11.3], [-6.796, -4.027, 11.364], [-3.914, -3.024, 11.332], [-4.536, -6.691, 11.495], [-1.49, -5.197, 11.333], [-6.025, -8.484, 12.964], [-2.771, -1.549, 12.927], [-0.291, -3.577, 12.953], [-3.361, -10.47, 12.98], [-5.66, -2.575, 13.009], [-3.133, -7.61, 13.244], [0.085, -0.565, 13.043], [-6.022, -5.558, 13.106], [-0.406, -6.549, 13.059], [-0.506, -9.387, 13.054], [-3.142, -4.613, 13.04], [-4.16, -0.666, 15.295], [-1.569, -2.62, 15.271], [-4.571, -6.562, 15.339], [-4.736, -9.522, 15.288], [-7.027, -1.628, 15.298], [0.962, -7.555, 15.32], [-7.281, -4.571, 15.317], [0.763, -10.516, 15.305], [-4.424, -3.592, 15.287], [-1.877, -8.557, 15.403], [-1.763, -5.582, 15.336], [-5.929, -5.594, 17.57], [-3.092, -4.61, 17.573], [-0.246, -3.624, 17.535], [-6.097, -8.569, 17.565], [-3.258, -7.57, 17.593], [-0.414, -6.575, 17.584], [-0.03, -0.683, 17.528], [-3.445, -10.544, 17.553], [-0.588, -9.549, 17.555], [-5.738, -2.648, 17.544], [-2.875, -1.668, 17.549], [-4.601, -6.585, 19.842], [-1.754, -5.6, 19.83], [-7.247, -4.613, 19.816], [-4.777, -9.539, 19.82], [-1.927, -8.565, 19.858], [0.906, -7.569, 19.81], [-7.06, -1.664, 19.829], [-4.197, -0.673, 19.83], [0.711, -10.534, 19.82], [-4.398, -3.63, 19.832], [-1.557, -2.656, 19.817]]}}, {"contact_face": "(110)", "contact_strains_percent": [1.5, -3.9], "area_angstrom2": 60.2, "formula": "Cd27S33Ta48", "electron_barrier_eV": -0.05, "hole_barrier_eV": 2.22, "interface_energy_J_per_m2": -0.27, "rough_electron_barrier_at_the_opposite_face_eV": 0.29, "k_mesh": [4, 4, 1], "largest_force_eV_per_angstrom": 0.021, "relaxation_settled": true, "thickest_mixed_layer_angstrom": 0.0, "contact_atoms": 48, "contact_atoms_over_3.6_angstrom_from_the_semiconductors": 32, "structure_from_the_learned_potential": {"lattice_angstrom": [[0.0, 7.223, 0.0], [-8.341, 0.0, 0.0], [-2.084, -0.831, 38.945]], "species": ["Ta", "Ta", "Ta", "Ta", "Ta", "Ta", "Ta", "Ta", "Ta", "Ta", "Ta", "Ta", "Ta", "Ta", "Ta", "Ta", "S", "S", "S", "S", "Cd", "Cd", "Cd", "S", "S", "S", "S", "Cd", "Cd", "Cd", "Cd", "S", "S", "S", "S", "Cd", "Cd", "Cd", "Cd", "S", "S", "S", "S", "Cd", "Cd", "Cd", "Cd", "S", "S", "S", "S", "Cd", "Cd", "Cd", "Cd", "S", "S", "S", "S", "Cd", "Cd", "Cd", "Cd", "S", "S", "S", "S", "Cd", "Cd", "Cd", "Cd", "S", "S", "S", "S", "S", "Ta", "Ta", "Ta", "Ta", "Ta", "Ta", "Ta", "Ta", "Ta", "Ta", "Ta", "Ta", "Ta", "Ta", "Ta", "Ta", "Ta", "Ta", "Ta", "Ta", "Ta", "Ta", "Ta", "Ta", "Ta", "Ta", "Ta", "Ta", "Ta", "Ta", "Ta", "Ta"], "cartesian_positions_angstrom": [[-1.194, 2.858, -16.424], [-4.341, 1.944, -16.415], [-3.324, 4.642, -16.406], [-7.491, 1.016, -16.409], [-0.161, 5.557, -16.37], [-2.278, 0.116, -16.382], [-6.452, 3.73, -16.358], [-5.406, 6.438, -16.301], [-1.768, 5.072, -14.146], [-2.727, 2.442, -14.152], [-5.925, 1.522, -14.131], [-4.857, 4.193, -14.042], [-0.742, 0.573, -14.035], [-8.051, 3.274, -13.96], [-3.828, 6.924, -13.949], [-6.969, 5.99, -13.918], [-7.481, 1.129, -12.343], [-4.325, 2.151, -12.346], [-1.959, 6.632, -12.227], [-5.214, 5.792, -12.174], [-1.564, 3.666, -11.532], [-6.966, 3.917, -11.353], [-3.86, 0.22, -10.703], [-0.007, 7.192, -9.086], [-2.056, 3.581, -9.053], [-6.322, 3.611, -8.952], [-4.148, 7.221, -8.374], [-0.017, 2.25, -8.058], [-4.18, 2.563, -8.044], [-6.434, 6.017, -8.036], [-1.876, 5.959, -8.024], [-6.256, 6.019, -5.5], [-8.341, 2.408, -5.5], [-2.085, 6.019, -5.5], [-4.17, 2.408, -5.5], [-4.17, 7.223, -4.666], [-6.256, 3.612, -4.666], [0.0, 0.0, -4.666], [-2.085, 3.612, -4.666], [-4.17, 7.223, -2.112], [-6.256, 3.612, -2.112], [0.0, 0.0, -2.112], [-2.085, 3.612, -2.112], [-6.256, 6.019, -1.277], [-8.341, 2.408, -1.277], [-2.085, 6.019, -1.277], [-4.17, 2.408, -1.277], [-6.256, 6.019, 1.277], [-8.341, 2.408, 1.277], [-2.085, 6.019, 1.277], [-4.17, 2.408, 1.277], [-4.17, 7.223, 2.112], [-6.256, 3.612, 2.112], [0.0, 0.0, 2.112], [-2.085, 3.612, 2.112], [-4.17, 7.223, 4.666], [-6.256, 3.612, 4.666], [0.0, 0.0, 4.666], [-2.085, 3.612, 4.666], [-6.256, 6.019, 5.5], [-8.341, 2.408, 5.5], [-2.085, 6.019, 5.5], [-4.17, 2.408, 5.5], [-0.063, 2.418, 8.031], [-4.211, 2.412, 8.049], [-6.226, 5.985, 8.053], [-2.092, 5.991, 8.133], [-8.316, 0.011, 8.724], [-6.297, 3.58, 8.832], [-4.177, -0.014, 8.886], [-2.162, 3.579, 8.952], [-7.875, 7.133, 11.261], [-4.652, 0.965, 11.26], [-3.974, 4.85, 11.297], [-1.723, 2.483, 11.348], [-6.999, 3.569, 11.363], [-6.452, 1.106, 12.925], [-1.235, 0.199, 13.014], [-2.238, 4.714, 13.031], [-3.34, 1.993, 13.06], [-7.486, 5.558, 13.075], [-5.346, 3.847, 13.087], [-4.328, 6.531, 13.085], [-0.18, 2.914, 13.142], [-7.999, 0.627, 15.335], [-4.888, 1.529, 15.378], [-3.798, 4.283, 15.398], [-0.707, 5.156, 15.414], [-5.917, 6.061, 15.406], [-2.766, 6.978, 15.41], [-1.75, 2.44, 15.432], [-6.94, 3.368, 15.432], [-4.346, 6.516, 17.776], [-5.386, 3.803, 17.797], [-6.436, 1.094, 17.773], [-7.471, 5.606, 17.786], [-0.174, 2.903, 17.796], [-1.209, 0.195, 17.777], [-2.259, 4.709, 17.797], [-3.306, 1.996, 17.786], [-5.918, 6.06, 20.182], [-6.959, 3.351, 20.183], [-7.997, 0.641, 20.17], [-0.689, 5.165, 20.2], [-1.73, 2.456, 20.172], [-2.783, 6.967, 20.17], [-3.824, 4.263, 20.181], [-4.871, 1.544, 20.156]]}, "structure_relaxed_in_r2scan": {"lattice_angstrom": [[0.0, 7.223, 0.0], [-8.341, 0.0, 0.0], [-2.076, -0.895, 39.023]], "species": ["Ta", "Ta", "Ta", "Ta", "Ta", "Ta", "Ta", "Ta", "Ta", "Ta", "Ta", "Ta", "Ta", "Ta", "Ta", "Ta", "S", "S", "S", "S", "Cd", "Cd", "Cd", "S", "S", "S", "S", "Cd", "Cd", "Cd", "Cd", "S", "S", "S", "S", "Cd", "Cd", "Cd", "Cd", "S", "S", "S", "S", "Cd", "Cd", "Cd", "Cd", "S", "S", "S", "S", "Cd", "Cd", "Cd", "Cd", "S", "S", "S", "S", "Cd", "Cd", "Cd", "Cd", "S", "S", "S", "S", "Cd", "Cd", "Cd", "Cd", "S", "S", "S", "S", "S", "Ta", "Ta", "Ta", "Ta", "Ta", "Ta", "Ta", "Ta", "Ta", "Ta", "Ta", "Ta", "Ta", "Ta", "Ta", "Ta", "Ta", "Ta", "Ta", "Ta", "Ta", "Ta", "Ta", "Ta", "Ta", "Ta", "Ta", "Ta", "Ta", "Ta", "Ta", "Ta"], "cartesian_positions_angstrom": [[-1.189, 2.874, -16.501], [-4.34, 1.969, -16.52], [-3.295, 4.662, -16.514], [-7.482, 1.034, -16.484], [-0.172, 5.578, -16.456], [-2.277, 0.137, -16.461], [-6.438, 3.768, -16.459], [-5.394, 6.469, -16.394], [-1.725, 5.082, -14.166], [-2.688, 2.456, -14.234], [-5.902, 1.529, -14.215], [-4.841, 4.18, -14.096], [-0.755, 0.586, -14.099], [-8.019, 3.258, -14.031], [-3.818, 6.915, -14.022], [-6.946, 6.008, -13.993], [-7.448, 1.091, -12.396], [-4.283, 2.119, -12.424], [-1.924, 6.632, -12.269], [-5.218, 5.736, -12.226], [-1.542, 3.62, -11.6], [-6.985, 3.888, -11.388], [-3.863, 0.182, -10.787], [-0.024, 7.2, -9.068], [-2.067, 3.582, -9.078], [-6.326, 3.614, -8.95], [-4.16, 7.22, -8.435], [-0.032, 2.273, -8.07], [-4.179, 2.554, -8.058], [-6.434, 6.024, -8.05], [-1.904, 5.954, -8.04], [-6.256, 6.019, -5.5], [-8.341, 2.408, -5.5], [-2.085, 6.019, -5.5], [-4.17, 2.408, -5.5], [-4.17, 7.223, -4.666], [-6.256, 3.612, -4.666], [0.0, 0.0, -4.666], [-2.085, 3.612, -4.666], [-4.17, 7.223, -2.112], [-6.256, 3.612, -2.112], [0.0, 0.0, -2.112], [-2.085, 3.612, -2.112], [-6.256, 6.019, -1.277], [-8.341, 2.408, -1.277], [-2.085, 6.019, -1.277], [-4.17, 2.408, -1.277], [-6.256, 6.019, 1.277], [-8.341, 2.408, 1.277], [-2.085, 6.019, 1.277], [-4.17, 2.408, 1.277], [-4.17, 7.223, 2.112], [-6.256, 3.612, 2.112], [0.0, 0.0, 2.112], [-2.085, 3.612, 2.112], [-4.17, 7.223, 4.666], [-6.256, 3.612, 4.666], [0.0, 0.0, 4.666], [-2.085, 3.612, 4.666], [-6.256, 6.019, 5.5], [-8.341, 2.408, 5.5], [-2.085, 6.019, 5.5], [-4.17, 2.408, 5.5], [-0.059, 2.413, 8.029], [-4.206, 2.391, 8.043], [-6.226, 5.992, 8.043], [-2.095, 5.984, 8.116], [-8.323, 0.0, 8.748], [-6.287, 3.581, 8.842], [-4.175, -0.037, 8.956], [-2.162, 3.571, 8.977], [-7.886, 7.13, 11.302], [-4.677, 1.021, 11.308], [-3.95, 4.936, 11.284], [-1.744, 2.507, 11.403], [-7.0, 3.623, 11.369], [-6.465, 1.077, 13.008], [-1.228, 0.207, 13.087], [-2.228, 4.689, 13.083], [-3.35, 1.97, 13.139], [-7.488, 5.541, 13.098], [-5.295, 3.853, 13.081], [-4.311, 6.537, 13.128], [-0.148, 2.917, 13.177], [-7.996, 0.644, 15.422], [-4.882, 1.543, 15.459], [-3.8, 4.272, 15.45], [-0.692, 5.155, 15.489], [-5.9, 6.061, 15.476], [-2.769, 6.981, 15.496], [-1.737, 2.444, 15.504], [-6.936, 3.368, 15.487], [-4.344, 6.529, 17.791], [-5.379, 3.818, 17.793], [-6.436, 1.088, 17.776], [-7.459, 5.616, 17.804], [-0.171, 2.909, 17.843], [-1.212, 0.192, 17.798], [-2.254, 4.706, 17.796], [-3.294, 1.992, 17.816], [-5.912, 6.029, 20.222], [-6.958, 3.338, 20.223], [-7.991, 0.63, 20.204], [-0.7, 5.139, 20.25], [-1.725, 2.445, 20.219], [-2.775, 6.954, 20.207], [-3.816, 4.253, 20.201], [-4.855, 1.535, 20.197]]}}, {"contact_face": "(110)", "contact_strains_percent": [0.7, -3.2], "area_angstrom2": 90.4, "formula": "Cd41S49Ta72", "electron_barrier_eV": -0.03, "hole_barrier_eV": 2.2, "interface_energy_J_per_m2": -0.18, "rough_electron_barrier_at_the_opposite_face_eV": -0.14, "k_mesh": [4, 4, 1], "largest_force_eV_per_angstrom": 0.091, "relaxation_settled": true, "thickest_mixed_layer_angstrom": 0.0, "contact_atoms": 72, "contact_atoms_over_3.6_angstrom_from_the_semiconductors": 48, "structure_from_the_learned_potential": {"lattice_angstrom": [[-8.341, 0.0, 0.0], [2.085, -10.835, 0.0], [5.077, -5.538, 38.863]], "species": ["Ta", "Ta", "Ta", "Ta", "Ta", "Ta", "Ta", "Ta", "Ta", "Ta", "Ta", "Ta", "Ta", "Ta", "Ta", "Ta", "Ta", "Ta", "Ta", "Ta", "Ta", "Ta", "Ta", "Ta", "S", "S", "S", "S", "S", "S", "Cd", "Cd", "Cd", "Cd", "Cd", "S", "S", "S", "S", "S", "S", "Cd", "Cd", "Cd", "Cd", "Cd", "Cd", "S", "S", "S", "S", "S", "S", "Cd", "Cd", "Cd", "Cd", "Cd", "Cd", "S", "S", "S", "S", "S", "S", "Cd", "Cd", "Cd", "Cd", "Cd", "Cd", "S", "S", "S", "S", "S", "S", "Cd", "Cd", "Cd", "Cd", "Cd", "Cd", "S", "S", "S", "S", "S", "S", "Cd", "Cd", "Cd", "Cd", "Cd", "Cd", "S", "S", "S", "S", "S", "S", "Cd", "Cd", "Cd", "Cd", "Cd", "Cd", "S", "S", "S", "S", "S", "S", "S", "Ta", "Ta", "Ta", "Ta", "Ta", "Ta", "Ta", "Ta", "Ta", "Ta", "Ta", "Ta", "Ta", "Ta", "Ta", "Ta", "Ta", "Ta", "Ta", "Ta", "Ta", "Ta", "Ta", "Ta", "Ta", "Ta", "Ta", "Ta", "Ta", "Ta", "Ta", "Ta", "Ta", "Ta", "Ta", "Ta", "Ta", "Ta", "Ta", "Ta", "Ta", "Ta", "Ta", "Ta", "Ta", "Ta", "Ta", "Ta"], "cartesian_positions_angstrom": [[1.31, -7.862, -16.343], [-0.677, -5.066, -16.338], [-2.587, -2.378, -16.314], [-6.195, -5.108, -16.324], [0.373, -10.509, -16.29], [0.216, -2.4, -16.294], [-4.268, -7.832, -16.263], [-3.434, -5.117, -16.262], [-5.142, -10.551, -16.266], [-5.364, -2.367, -16.256], [-1.507, -7.825, -16.245], [-2.383, -10.522, -16.234], [0.365, -6.436, -14.16], [-1.611, -3.648, -14.021], [-0.751, -0.98, -13.983], [-4.396, -3.784, -13.974], [-5.233, -6.504, -13.975], [-6.063, -9.166, -13.965], [-7.172, -3.765, -13.975], [-3.532, -1.072, -13.946], [-3.349, -9.212, -13.879], [-2.444, -6.438, -13.86], [-0.524, -9.124, -13.839], [-6.292, -1.104, -13.784], [-0.64, -5.164, -12.395], [1.224, -7.719, -12.311], [0.192, -2.344, -12.219], [-2.132, -0.049, -12.147], [-3.967, -5.35, -12.106], [-1.981, -8.174, -12.062], [-5.469, -3.033, -11.396], [-4.748, -0.157, -11.346], [-5.645, -10.685, -11.355], [-4.619, -8.007, -11.341], [-1.89, -5.969, -10.272], [-6.18, -3.548, -9.022], [-2.069, -3.69, -8.976], [-4.158, -7.247, -8.969], [2.089, -10.806, -8.913], [-4.181, -0.025, -8.897], [-0.076, -7.132, -8.831], [-2.08, -1.262, -8.088], [-6.33, -8.399, -8.034], [-4.181, -4.738, -8.011], [-6.273, -1.19, -8.006], [0.089, -4.705, -8.001], [-2.058, -8.499, -7.998], [-6.256, -8.427, -5.5], [0.0, -4.816, -5.5], [-2.085, -8.427, -5.5], [-4.17, -4.816, -5.5], [-6.256, -1.204, -5.5], [-2.085, -1.204, -5.5], [-4.17, -7.223, -4.666], [-6.256, -3.612, -4.666], [0.0, -7.223, -4.666], [-2.085, -3.612, -4.666], [-2.085, -10.835, -4.666], [0.0, 0.0, -4.666], [-4.17, -7.223, -2.112], [-6.256, -3.612, -2.112], [0.0, -7.223, -2.112], [-2.085, -3.612, -2.112], [-2.085, -10.835, -2.112], [0.0, 0.0, -2.112], [-6.256, -8.427, -1.277], [0.0, -4.816, -1.277], [-2.085, -8.427, -1.277], [-4.17, -4.816, -1.277], [-6.256, -1.204, -1.277], [-2.085, -1.204, -1.277], [-6.256, -8.427, 1.277], [0.0, -4.816, 1.277], [-2.085, -8.427, 1.277], [-4.17, -4.816, 1.277], [-6.256, -1.204, 1.277], [-2.085, -1.204, 1.277], [-4.17, -7.223, 2.112], [-6.256, -3.612, 2.112], [0.0, -7.223, 2.112], [-2.085, -3.612, 2.112], [-2.085, -10.835, 2.112], [0.0, 0.0, 2.112], [-4.17, -7.223, 4.666], [-6.256, -3.612, 4.666], [0.0, -7.223, 4.666], [-2.085, -3.612, 4.666], [-2.085, -10.835, 4.666], [0.0, 0.0, 4.666], [-6.256, -8.427, 5.5], [0.0, -4.816, 5.5], [-2.085, -8.427, 5.5], [-4.17, -4.816, 5.5], [-6.256, -1.204, 5.5], [-2.085, -1.204, 5.5], [-4.15, -4.807, 8.027], [-6.291, -1.217, 8.04], [0.04, -4.81, 8.047], [-2.049, -1.178, 8.058], [-6.28, -8.449, 8.124], [-2.102, -8.462, 8.114], [-4.184, -7.2, 8.791], [-2.038, -3.605, 8.75], [-4.172, -0.06, 8.786], [-6.222, -3.598, 8.835], [-0.031, -7.221, 8.901], [-8.34, -0.022, 8.98], [-2.52, -3.474, 11.248], [-4.499, -0.645, 11.27], [-4.266, -6.913, 11.392], [-0.679, -6.3, 11.294], [-6.053, -3.952, 11.4], [-7.956, -1.189, 11.407], [0.66, -9.31, 11.406], [-4.098, -2.522, 12.908], [-2.186, -5.219, 12.96], [-3.921, -10.661, 13.047], [-4.976, -5.293, 13.126], [-3.045, -8.025, 13.185], [0.609, -5.169, 13.111], [-5.843, -7.994, 13.114], [-1.114, -10.552, 13.111], [-1.29, -2.478, 13.111], [-6.887, -2.509, 13.173], [-0.263, -7.87, 13.124], [1.637, -10.62, 13.193], [-5.029, -1.161, 15.355], [-3.124, -3.866, 15.333], [-3.994, -6.608, 15.416], [-5.91, -3.879, 15.444], [-6.776, -6.581, 15.44], [-4.865, -9.298, 15.448], [-0.361, -3.868, 15.435], [-2.28, -1.159, 15.435], [-1.231, -6.549, 15.419], [-2.093, -9.298, 15.478], [-7.834, -1.165, 15.501], [0.679, -9.271, 15.492], [-5.838, -7.936, 17.826], [-3.06, -7.928, 17.817], [-0.278, -7.92, 17.837], [1.649, -10.647, 17.85], [-3.906, -10.66, 17.811], [-1.13, -10.648, 17.813], [-6.856, -2.527, 17.832], [-4.079, -2.525, 17.774], [-1.3, -2.526, 17.812], [0.599, -5.22, 17.82], [-4.958, -5.23, 17.801], [-2.183, -5.219, 17.797], [-4.879, -9.286, 20.188], [-2.097, -9.286, 20.185], [0.68, -9.29, 20.216], [-7.808, -1.173, 20.214], [-5.027, -1.17, 20.18], [-2.248, -1.179, 20.19], [-5.904, -3.87, 20.196], [-3.122, -3.885, 20.175], [-0.344, -3.88, 20.229], [-6.798, -6.569, 20.213], [-4.013, -6.574, 20.189], [-1.235, -6.577, 20.204]]}, "structure_relaxed_in_r2scan": {"lattice_angstrom": [[-8.341, 0.0, 0.0], [2.085, -10.835, 0.0], [5.081, -5.532, 38.879]], "species": ["Ta", "Ta", "Ta", "Ta", "Ta", "Ta", "Ta", "Ta", "Ta", "Ta", "Ta", "Ta", "Ta", "Ta", "Ta", "Ta", "Ta", "Ta", "Ta", "Ta", "Ta", "Ta", "Ta", "Ta", "S", "S", "S", "S", "S", "S", "Cd", "Cd", "Cd", "Cd", "Cd", "S", "S", "S", "S", "S", "S", "Cd", "Cd", "Cd", "Cd", "Cd", "Cd", "S", "S", "S", "S", "S", "S", "Cd", "Cd", "Cd", "Cd", "Cd", "Cd", "S", "S", "S", "S", "S", "S", "Cd", "Cd", "Cd", "Cd", "Cd", "Cd", "S", "S", "S", "S", "S", "S", "Cd", "Cd", "Cd", "Cd", "Cd", "Cd", "S", "S", "S", "S", "S", "S", "Cd", "Cd", "Cd", "Cd", "Cd", "Cd", "S", "S", "S", "S", "S", "S", "Cd", "Cd", "Cd", "Cd", "Cd", "Cd", "S", "S", "S", "S", "S", "S", "S", "Ta", "Ta", "Ta", "Ta", "Ta", "Ta", "Ta", "Ta", "Ta", "Ta", "Ta", "Ta", "Ta", "Ta", "Ta", "Ta", "Ta", "Ta", "Ta", "Ta", "Ta", "Ta", "Ta", "Ta", "Ta", "Ta", "Ta", "Ta", "Ta", "Ta", "Ta", "Ta", "Ta", "Ta", "Ta", "Ta", "Ta", "Ta", "Ta", "Ta", "Ta", "Ta", "Ta", "Ta", "Ta", "Ta", "Ta", "Ta"], "cartesian_positions_angstrom": [[1.291, -7.849, -16.395], [-0.678, -5.083, -16.383], [-2.586, -2.389, -16.356], [-6.204, -5.113, -16.353], [0.382, -10.517, -16.329], [0.22, -2.395, -16.334], [-4.277, -7.846, -16.314], [-3.433, -5.137, -16.306], [-5.157, -10.548, -16.296], [-5.359, -2.388, -16.29], [-1.511, -7.833, -16.275], [-2.389, -10.544, -16.257], [0.352, -6.444, -14.166], [-1.675, -3.639, -14.044], [-0.772, -1.005, -14.001], [-4.421, -3.79, -14.0], [-5.249, -6.541, -13.988], [-6.076, -9.206, -13.97], [-7.18, -3.778, -13.986], [-3.548, -1.091, -13.947], [-3.368, -9.23, -13.895], [-2.448, -6.446, -13.903], [-0.541, -9.126, -13.891], [-6.285, -1.127, -13.799], [-0.65, -5.124, -12.425], [1.234, -7.723, -12.316], [0.246, -2.313, -12.206], [-2.127, -0.034, -12.165], [-3.983, -5.369, -12.134], [-1.972, -8.194, -12.08], [-5.431, -2.972, -11.429], [-4.723, -0.119, -11.362], [-5.582, -10.678, -11.37], [-4.603, -8.001, -11.374], [-1.903, -5.973, -10.354], [-6.166, -3.541, -9.017], [-2.058, -3.693, -8.967], [-4.146, -7.238, -8.94], [2.112, -10.803, -8.901], [-4.164, -0.015, -8.872], [-0.07, -7.121, -8.841], [-2.059, -1.259, -8.124], [-6.326, -8.393, -8.057], [-4.168, -4.743, -8.028], [-6.25, -1.19, -8.018], [0.099, -4.701, -8.024], [-2.05, -8.476, -8.014], [-6.256, -8.427, -5.5], [0.0, -4.816, -5.5], [-2.085, -8.427, -5.5], [-4.17, -4.816, -5.5], [-6.256, -1.204, -5.5], [-2.085, -1.204, -5.5], [-4.17, -7.223, -4.666], [-6.256, -3.612, -4.666], [0.0, -7.223, -4.666], [-2.085, -3.612, -4.666], [-2.085, -10.835, -4.666], [0.0, 0.0, -4.666], [-4.17, -7.223, -2.112], [-6.256, -3.612, -2.112], [0.0, -7.223, -2.112], [-2.085, -3.612, -2.112], [-2.085, -10.835, -2.112], [0.0, 0.0, -2.112], [-6.256, -8.427, -1.277], [0.0, -4.816, -1.277], [-2.085, -8.427, -1.277], [-4.17, -4.816, -1.277], [-6.256, -1.204, -1.277], [-2.085, -1.204, -1.277], [-6.256, -8.427, 1.277], [0.0, -4.816, 1.277], [-2.085, -8.427, 1.277], [-4.17, -4.816, 1.277], [-6.256, -1.204, 1.277], [-2.085, -1.204, 1.277], [-4.17, -7.223, 2.112], [-6.256, -3.612, 2.112], [0.0, -7.223, 2.112], [-2.085, -3.612, 2.112], [-2.085, -10.835, 2.112], [0.0, 0.0, 2.112], [-4.17, -7.223, 4.666], [-6.256, -3.612, 4.666], [0.0, -7.223, 4.666], [-2.085, -3.612, 4.666], [-2.085, -10.835, 4.666], [0.0, 0.0, 4.666], [-6.256, -8.427, 5.5], [0.0, -4.816, 5.5], [-2.085, -8.427, 5.5], [-4.17, -4.816, 5.5], [-6.256, -1.204, 5.5], [-2.085, -1.204, 5.5], [-4.162, -4.81, 8.015], [-6.313, -1.199, 8.024], [0.039, -4.819, 8.026], [-2.065, -1.176, 8.039], [-6.25, -8.443, 8.105], [-2.087, -8.448, 8.091], [-4.164, -7.199, 8.854], [-2.044, -3.61, 8.746], [-4.186, -0.045, 8.8], [-6.235, -3.587, 8.849], [0.003, -7.241, 8.933], [-8.371, -0.006, 9.029], [-2.524, -3.474, 11.248], [-4.528, -0.682, 11.273], [-4.174, -6.86, 11.444], [-0.628, -6.271, 11.284], [-6.04, -3.969, 11.414], [-7.978, -1.205, 11.406], [0.587, -9.336, 11.396], [-4.082, -2.529, 12.95], [-2.204, -5.228, 12.98], [-3.939, -10.666, 13.054], [-4.985, -5.293, 13.168], [-3.025, -8.049, 13.238], [0.589, -5.129, 13.11], [-5.838, -8.008, 13.144], [-1.14, -10.552, 13.101], [-1.27, -2.492, 13.099], [-6.885, -2.511, 13.179], [-0.287, -7.855, 13.128], [1.622, -10.614, 13.2], [-5.044, -1.184, 15.398], [-3.147, -3.874, 15.375], [-4.004, -6.613, 15.476], [-5.916, -3.896, 15.489], [-6.795, -6.596, 15.477], [-4.881, -9.322, 15.498], [-0.375, -3.859, 15.506], [-2.28, -1.154, 15.451], [-1.239, -6.546, 15.46], [-2.096, -9.298, 15.518], [-7.827, -1.173, 15.52], [0.67, -9.272, 15.514], [-5.841, -7.945, 17.846], [-3.059, -7.943, 17.825], [-0.279, -7.913, 17.843], [1.646, -10.652, 17.845], [-3.922, -10.669, 17.819], [-1.132, -10.635, 17.799], [-6.854, -2.539, 17.846], [-4.081, -2.525, 17.751], [-1.303, -2.517, 17.82], [0.594, -5.229, 17.845], [-4.967, -5.237, 17.816], [-2.191, -5.214, 17.791], [-4.883, -9.294, 20.2], [-2.088, -9.282, 20.189], [0.681, -9.301, 20.22], [-7.81, -1.187, 20.226], [-5.034, -1.168, 20.166], [-2.248, -1.177, 20.18], [-5.906, -3.874, 20.224], [-3.119, -3.882, 20.165], [-0.348, -3.886, 20.251], [-6.803, -6.58, 20.222], [-4.01, -6.577, 20.197], [-1.234, -6.567, 20.222]]}}], "notes_on_the_results": {"notes": ["in cells 1, 2 and 3 the two interfaces together are rich in the semiconductor's anions, as the search could choose among a face's endings and add atoms; a real contact with fewer to draw on could have another barrier", "at electron barriers under 0.18 eV the Fermi level is inside r²SCAN's own conduction band, whose electrons may hold the barrier up", "a negative interface energy may mean that the two crystals gain by reacting, or may come from where a free chemical potential was put in its range. The barrier is that of the arrangements found, and another search could give a different one", "the search could add or remove atoms at the chemical potentials given, as if from a reservoir, and the interface energy includes what that gained; had the two crystals been their only source, with pure elements left over, the same cells would give 0.33 J/m², or less if those elements reacted in turn", "the calculated gap is 0.2 to 0.4 eV narrower than the measured one"]}, "run_times": ["structure search with the learned potential PET-MAD, 3 runs (108 to 162 atoms): 619 to 787 s each on 16 vCPUs (AMD EPYC).", "r²SCAN relaxation in our DFT code, 3 runs (108 to 162 atoms): 277 to 416 s each on 16 vCPUs (AMD EPYC, Intel Xeon).", "r²SCAN single point in our DFT code (158 atoms): 449 s on 60 vCPUs (AMD EPYC).", "r²SCAN single point in our DFT code (108 atoms): 524 s on 16 vCPUs (Intel Xeon).", "r²SCAN single point in our DFT code (162 atoms): 278 s on 60 vCPUs (AMD EPYC)."]}